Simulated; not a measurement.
{"formula": "YZr2Fe9", "space_group": "R-3m", "property": "magnetic moments under pressure", "method": {"name": "r²SCAN, from cells of slightly less and more volume with the shape and atoms relaxed, at 0 K", "program": "dft", "known_error": "In our tests of r²SCAN on three strongly magnetic metals, the net moment's fall with pressure was within 12% of the measured one in two of them, but three times too small in YFe₂, and in 29 crystals whose d ln m/d ln V was 1 or more, another meta-GGA found no magnetic order in half, and typically differed by a factor of two in the rest."}, "notes": ["The remaining notes are on the crystal's structure and ground state.", "r²SCAN can give a metal moments that are too large, or that the real one lacks, and can choose the wrong order."], "values": {"log_moment_slope_with_log_volume": 0.84, "hydrostatic_bulk_modulus_GPa": 138}, "structure": {"cell": {"a": 5.041, "c": 24.062}, "sites": [["Y", "3a", 0, 0, 0], ["Zr", "6c", 0, 0, 0.1428], ["Fe", "3b", 0, 0, 0.5], ["Fe", "6c", 0, 0, 0.3329], ["Fe", "18h", 0.166, 0.834, 0.2496]], "relaxed_in": "r²SCAN", "starting_structure": "a calculated one from the Alexandria database"}, "ground_state": {"method": "r²SCAN", "program": "dft", "energy_above_hull_meV_per_atom": 0, "magnetic_order": "ferrimagnetic"}, "notes_on_the_results": {"notes": ["With 2% less and more volume (steps of 0.02 in ln V), and the shape and atoms relaxed, in the same magnetic order, the pressure changes by +2.91 and −2.61 GPa, which is a bulk modulus of 138 GPa. Each 1% of volume changes a by 0.36% and c by 0.28%.", "The integral of the spin density's size, which is 2.35 μB per atom, changes by −1.66% when squeezed and by +1.68% when stretched, so d ln m/d ln V is 0.84. The net moment changes by −0.146 and +0.180 μB per formula unit."]}, "run_times": {"this_property": ["r²SCAN relaxation in a fixed cell, 7 runs (12 atoms, 500 k-points, spin-polarised): from 14 s (2 steps) to 25 s (3 steps) on 16 vCPUs (AMD EPYC), summing to 2.3 min."]}}